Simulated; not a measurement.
{"formula": "Cs6Au3ClF2", "space_group": "C2/m", "property": "Mössbauer parameters", "of": {"nucleus": "197Au"}, "method": {"name": "r²SCAN+rVV10", "program": "dft", "known_error": "Those of linear gold(I) were 11 to 38% too small, and those of square-planar gold(III) up to 1.9 mm/s off, most of all where the measured one is near zero."}, "notes": ["Spin–orbit coupling is left out, which can move the gradients at and beside Au. In our tests it moved some heavy elements' by next to nothing, and Bi's in Bi₂Se₃ by over half.", "Where the asymmetry is near 1, the signs and Vzz's axis say little.", "The line was fitted to shifts from −1.47 to +2.45 mm/s, so one outside that range may be further off.", "The remaining notes are on the crystal's structure and ground state.", "In our tests on compounds of Rh, Ir, Pd, Pt or Au with oxygen or a halogen, the gap in r²SCAN+rVV10 was typically 30 to 50% narrower than HSE06's, which may itself be too wide."], "caution": "The crystal's structure or ground state is in some doubt; see the notes after the results.", "values": {"sites": {"Au1": {"isomer_shift_mm_per_s": null, "quadrupole_splitting_mm_per_s": 0.64, "Vzz_1e21_V_per_m2": 5.33, "asymmetry": 0.89, "Vzz_axis": "at 37° to its shortest bond (to Cs)"}, "Au2": {"isomer_shift_mm_per_s": null, "quadrupole_splitting_mm_per_s": -1.85, "Vzz_1e21_V_per_m2": -17.1, "asymmetry": 0.34, "Vzz_axis": "along b (towards a neighbouring Au)"}}}, "structure": {"cell": {"a": 8.132, "b": 13.012, "c": 8.45, "beta": 105.32}, "sites": [["Cs", "4i", 0.1893, 0, 0.686], ["Cs", "8j", 0.2508, 0.3118, 0.7289], ["Au", "2a", 0, 0, 0], ["Au", "4g", 0, 0.3882, 0], ["Cl", "2d", 0, 0.5, 0.5], ["F", "4h", 0, 0.1741, 0.5]], "relaxed_in": "r²SCAN+rVV10", "starting_structure": "a calculated one from the Alexandria database"}, "ground_state": {"method": "r²SCAN+rVV10", "program": "dft", "energy_above_hull_meV_per_atom": 81, "magnetic_order": "none"}, "notes_on_the_results": {"notes": ["The parameters are for atoms at rest. Velocities are for the γ ray of 77.3 keV. The splitting has the sign of eQVzz, for the ground level's tabulated quadrupole moment Q of +547 mb (Stone, IAEA, INDC(NDS)-0833, 2021). A site's number counts its element's sites in the structure's order.", "At Au1 the isomer shift comes out as +8.92 mm/s.", "At Au2 the isomer shift comes out as +8.07 mm/s.", "By Löwdin's projections in the DFT code, Au1's d orbitals hold 9.81 electrons, and dxy + dx²−y² − (dxz + dyz)/2 − dz² is +0.02, with z along the axis of Vzz; Au2's d orbitals hold 9.80 electrons, and dxy + dx²−y² − (dxz + dyz)/2 − dz² is 0.00, with z along the axis of Vzz. These counts move charge from anions to cations, so they compare only between sites with like neighbours, and to about 0.03 electron. A positive imbalance makes Vzz more positive, but uneven p orbitals, which aren't counted, often outweigh it.", "The isomer shift is against a source in Pt, from the density at the nucleus by a straight line that is fitted to the measured shifts of 12 sites. It misses those by nearly a fifth of their range, so the shift isn't given as a value.", "The remaining notes are on the crystal's structure and ground state.", "The crystal's relaxation moved far from the starting structure."]}, "run_times": {"this_property": ["r²SCAN+rVV10 single point with electric field gradients (12 atoms, 100 k-points): 24 s on 4 vCPUs (Intel Xeon).", "r²SCAN+rVV10 single point (12 atoms, 100 k-points): 9 s on 16 vCPUs (AMD EPYC).", "Together these used 4.0 vCPU-minutes."]}}